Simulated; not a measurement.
{"material": "Ir(111) on W₂C(111) (ζ-Fe₂N structure)", "family": "metal films on ceramics with which they would react", "design": {"metal": "Ir(111)", "substrate": "W2C(111)"}, "interface": "Ir(111) on W₂C(111) (ζ-Fe₂N structure)", "metal_structure": "fcc", "model": "A clean film on a clean face, at 0 K. It is strained to a common cell with at least six of its atoms to a layer, and never to a smaller one or a multiple of that, even where the two lattices match, so it usually meets the face at many different sites. The work of adhesion is the work to part them, or twice the metal's surface energy if that is less. The contact angle follows from it by the Young–Dupré equation.", "method": "r²SCAN+rVV10 with PAW at 450 eV, in the DFT code. The learned potential PET-MAD searched for the face's reconstruction and the film's placing, and DFT relaxed the lowest that it found, with the ceramic's lower half held and the film's outer layers rigid. There is no dipole correction. Each material's crystal and surface energy, and an insulator's band edges, were calculated once beforehand, and aren't among this design's timed runs.", "check_against_measurements": {"summary": "This method failed its check. On 45 pairs that would react, changes in the work of adhesion were 1.3 J/m² from those of liquid drops, mostly read at second hand, where 0.45 was allowed and predicting none gives 0.94. Under half of the large changes had the right sign. The drops' works were divided by 0.78, for temperature. A real drop lies on the products of its reaction, while this film lies on the unreacted crystal. The angle was not scored, and the height and any barrier are unchecked.", "properties": {}}, "work_of_adhesion_J_per_m2": 4.31, "work_to_part_J_per_m2": 4.31, "work_to_part_before_sides_relax_J_per_m2": 5.47, "work_to_part_by_PET_MAD_J_per_m2": 3.65, "given_back_as_sides_relax_J_per_m2": {"film": 0.41, "ceramic": 0.76}, "contact_angle_degrees": 61, "metal_surface_energy_J_per_m2": 2.91, "ceramic_surface_energy_mean_of_both_faces_J_per_m2": 3.06, "first_layer_above_highest_ceramic_atom_angstrom": 1.72, "first_layer_to_nearest_ceramic_atom": {"Ir–W": {"least_angstrom": 2.44, "mean_angstrom": 2.62, "film_atoms": 15, "film_atoms_near_the_least": 14, "near_means_within_angstrom": 0.35}, "Ir–C": {"least_angstrom": 2.17, "mean_angstrom": 3.09, "film_atoms": 15, "film_atoms_near_the_least": 2, "near_means_within_angstrom": 0.35}}, "in_the_top_angstrom_of_a_cell_of_the_bare_face": "3 W and 3 C", "area_angstrom2": 98.1, "film_principal_strains": [0.047, -0.0185], "angle_as_laid_between_film_shortest_in_plane_bond_and_face_shortest_repeat_degrees": 0.0, "k_mesh": [3, 2, 1], "crystals": ["W₂C is indexed in Pbcn, with a = 4.710 Å, b = 6.064 Å, c = 5.195 Å, as DFT relaxed it. It started from the Materials Project's entry mp-2034, which PET-MAD relaxed first."], "structure_relaxed_by_PET_MAD": {"cell_angstrom": [[3.849, 6.997, 0.0], [-10.176, 6.997, 0.0], [0.0, 0.0, 27.572]], "elements": ["W", "W", "W", "W", "C", "C", "C", "C", "W", "W", "W", "W", "C", "C", "C", "C", "W", "W", "W", "W", "W", "W", "W", "W", "W", "W", "W", "W", "C", "C", "C", "C", "W", "W", "W", "W", "C", "C", "C", "C", "W", "W", "W", "W", "W", "W", "W", "W", "W", "W", "W", "W", "C", "C", "C", "C", "W", "W", "W", "W", "C", "C", "C", "C", "W", "W", "W", "W", "W", "W", "W", "W", "Ir", "Ir", "Ir", "Ir", "Ir", "Ir", "Ir", "Ir", "Ir", "Ir", "Ir", "Ir", "Ir", "Ir", "Ir", "Ir", "Ir", "Ir", "Ir", "Ir", "Ir", "Ir", "Ir", "Ir", "Ir", "Ir", "Ir", "Ir", "Ir", "Ir", "Ir", "Ir", "Ir", "Ir", "Ir", "Ir", "Ir", "Ir", "Ir", "Ir", "Ir", "Ir", "Ir", "Ir", "Ir", "Ir", "Ir", "Ir", "Ir", "Ir", "Ir", "Ir", "Ir", "Ir", "Ir", "Ir", "Ir", "Ir", "Ir", "Ir"], "positions_angstrom": [[0.336, 6.706, 5.623], [-6.677, 6.706, 5.623], [-7.534, 11.707, 5.773], [-4.371, 4.711, 5.773], [-7.973, 8.263, 5.622], [-0.96, 8.263, 5.622], [0.563, 4.571, 5.5], [-6.449, 4.571, 5.5], [-1.43, 4.457, 6.158], [-4.593, 11.454, 6.158], [0.819, 2.601, 6.373], [-2.344, 9.598, 6.373], [-6.062, 12.998, 6.308], [-2.898, 6.001, 6.308], [-4.443, 9.376, 6.342], [-1.279, 2.38, 6.342], [-6.515, 9.366, 6.717], [-3.351, 2.369, 6.717], [-4.382, 7.369, 6.924], [2.631, 7.369, 6.924], [-8.5, 7.06, 7.44], [-1.487, 7.06, 7.44], [0.806, 5.139, 7.73], [-6.206, 5.139, 7.73], [-6.546, 11.927, 8.267], [-3.382, 4.931, 8.267], [-1.152, 3.022, 8.517], [-4.316, 10.019, 8.517], [-6.398, 9.852, 8.732], [-3.234, 2.855, 8.732], [2.195, 6.405, 8.719], [-4.818, 6.405, 8.719], [-8.479, 9.723, 8.983], [-1.467, 9.723, 8.983], [-6.231, 7.821, 9.302], [0.782, 7.821, 9.302], [0.277, 4.201, 9.532], [-2.887, 11.198, 9.532], [-8.317, 7.7, 9.532], [-1.305, 7.7, 9.532], [-0.226, 0.564, 9.73], [-3.388, 7.56, 9.734], [-1.228, 5.624, 10.041], [-8.222, 5.641, 10.052], [1.759, 5.311, 10.52], [-5.236, 5.303, 10.531], [-6.242, 10.58, 10.712], [-3.078, 3.542, 10.737], [-0.201, 3.143, 11.257], [-3.334, 10.173, 11.234], [-8.106, 8.302, 11.534], [-1.114, 8.223, 11.585], [-0.062, 1.07, 11.715], [-3.224, 8.048, 11.713], [0.002, 3.753, 13.347], [-3.193, 10.945, 13.331], [-5.349, 7.932, 11.969], [1.669, 7.913, 11.969], [-6.223, 13.056, 12.375], [-3.026, 5.998, 12.366], [-6.699, 9.43, 12.507], [0.292, 9.381, 12.532], [1.826, 5.942, 12.553], [-5.144, 5.928, 12.565], [-0.209, 5.856, 13.111], [-7.198, 5.993, 12.986], [2.063, 3.902, 13.043], [-4.967, 3.859, 13.032], [-5.239, 10.644, 13.287], [-2.058, 3.545, 13.336], [0.261, 1.622, 13.667], [-3.186, 8.819, 13.596], [-2.392, 14.143, 15.38], [-4.106, 16.51, 15.445], [3.326, 9.995, 15.58], [1.813, 12.215, 15.281], [0.29, 14.286, 15.504], [-1.36, 16.476, 15.556], [-2.669, 18.839, 15.254], [4.932, 12.004, 15.427], [3.453, 14.282, 15.331], [1.93, 16.516, 15.583], [-3.604, 11.686, 15.332], [-4.978, 13.949, 15.142], [6.183, 14.371, 15.373], [0.656, 9.665, 15.516], [-0.854, 11.942, 15.522], [-2.324, 12.669, 17.675], [-3.811, 14.957, 17.645], [3.58, 8.034, 17.653], [1.984, 10.354, 17.754], [0.563, 12.684, 17.732], [-0.99, 14.975, 17.732], [-2.571, 17.355, 17.694], [4.877, 10.351, 17.708], [3.326, 12.695, 17.642], [1.833, 15.003, 17.698], [0.272, 17.3, 17.675], [-5.087, 12.647, 17.625], [6.156, 12.711, 17.673], [4.665, 14.989, 17.671], [-0.746, 10.404, 17.771], [-2.188, 11.114, 19.858], [-3.71, 13.446, 19.858], [3.661, 6.45, 19.858], [2.139, 8.782, 19.858], [0.617, 11.114, 19.858], [-0.905, 13.446, 19.858], [-2.427, 15.779, 19.858], [4.944, 8.782, 19.858], [3.422, 11.114, 19.858], [1.9, 13.446, 19.858], [0.378, 15.779, 19.858], [-1.144, 18.111, 19.858], [6.227, 11.114, 19.858], [4.705, 13.446, 19.858], [3.183, 15.779, 19.858], [-2.348, 14.224, 22.072], [-3.87, 16.556, 22.072], [3.502, 9.56, 22.072], [1.98, 11.892, 22.072], [0.458, 14.224, 22.072], [-1.065, 16.556, 22.072], [-2.587, 18.888, 22.072], [4.785, 11.892, 22.072], [3.263, 14.224, 22.072], [1.74, 16.556, 22.072], [-3.63, 11.892, 22.072], [-5.152, 14.224, 22.072], [6.068, 14.224, 22.072], [0.697, 9.56, 22.072], [-0.825, 11.892, 22.072]]}, "structure_relaxed_by_DFT": {"cell_angstrom": [[3.849, 6.997, 0.0], [-10.176, 6.997, 0.0], [0.0, 0.0, 27.572]], "elements": ["W", "W", "W", "W", "C", "C", "C", "C", "W", "W", "W", "W", "C", "C", "C", "C", "W", "W", "W", "W", "W", "W", "W", "W", "W", "W", "W", "W", "C", "C", "C", "C", "W", "W", "W", "W", "C", "C", "C", "C", "W", "W", "W", "W", "W", "W", "W", "W", "W", "W", "W", "W", "C", "C", "C", "C", "W", "W", "W", "W", "C", "C", "C", "C", "W", "W", "W", "W", "W", "W", "W", "W", "Ir", "Ir", "Ir", "Ir", "Ir", "Ir", "Ir", "Ir", "Ir", "Ir", "Ir", "Ir", "Ir", "Ir", "Ir", "Ir", "Ir", "Ir", "Ir", "Ir", "Ir", "Ir", "Ir", "Ir", "Ir", "Ir", "Ir", "Ir", "Ir", "Ir", "Ir", "Ir", "Ir", "Ir", "Ir", "Ir", "Ir", "Ir", "Ir", "Ir", "Ir", "Ir", "Ir", "Ir", "Ir", "Ir", "Ir", "Ir", "Ir", "Ir", "Ir", "Ir", "Ir", "Ir", "Ir", "Ir", "Ir", "Ir", "Ir", "Ir"], "positions_angstrom": [[0.336, 6.706, 5.623], [-6.677, 6.706, 5.623], [-7.534, 11.707, 5.773], [-4.371, 4.711, 5.773], [-7.973, 8.263, 5.622], [-0.96, 8.263, 5.622], [0.563, 4.571, 5.5], [-6.449, 4.571, 5.5], [-1.43, 4.457, 6.158], [-4.593, 11.454, 6.158], [0.819, 2.601, 6.373], [-2.344, 9.598, 6.373], [-6.062, 12.998, 6.308], [-2.898, 6.001, 6.308], [-4.443, 9.376, 6.342], [-1.279, 2.38, 6.342], [-6.515, 9.366, 6.717], [-3.351, 2.369, 6.717], [-4.382, 7.369, 6.924], [2.631, 7.369, 6.924], [-8.5, 7.06, 7.44], [-1.487, 7.06, 7.44], [0.806, 5.139, 7.73], [-6.206, 5.139, 7.73], [-6.546, 11.927, 8.267], [-3.382, 4.931, 8.267], [-1.152, 3.022, 8.517], [-4.316, 10.019, 8.517], [-6.398, 9.852, 8.732], [-3.234, 2.855, 8.732], [2.195, 6.405, 8.719], [-4.818, 6.405, 8.719], [-8.479, 9.723, 8.983], [-1.467, 9.723, 8.983], [-6.231, 7.821, 9.302], [0.782, 7.821, 9.302], [0.277, 4.201, 9.532], [-2.887, 11.198, 9.532], [-8.317, 7.7, 9.532], [-1.305, 7.7, 9.532], [-0.228, 0.578, 9.72], [-3.392, 7.588, 9.719], [-1.209, 5.621, 10.078], [-8.203, 5.652, 10.08], [1.753, 5.322, 10.503], [-5.252, 5.32, 10.52], [-6.216, 10.602, 10.702], [-3.075, 3.585, 10.719], [-0.198, 3.155, 11.259], [-3.344, 10.196, 11.221], [-8.111, 8.327, 11.518], [-1.126, 8.228, 11.579], [-0.068, 1.078, 11.695], [-3.237, 8.06, 11.664], [0.008, 3.703, 13.414], [-3.216, 10.949, 13.337], [-5.359, 7.968, 11.996], [1.66, 7.931, 11.949], [-6.252, 13.039, 12.306], [-3.059, 6.019, 12.386], [-6.711, 9.465, 12.479], [0.286, 9.407, 12.504], [1.823, 5.981, 12.546], [-5.161, 5.956, 12.553], [-0.214, 5.831, 13.035], [-7.216, 6.016, 12.96], [2.051, 3.919, 13.037], [-4.979, 3.869, 13.018], [-5.248, 10.652, 13.296], [-2.068, 3.553, 13.308], [0.327, 1.562, 13.656], [-3.128, 8.804, 13.548], [-2.341, 14.221, 15.295], [-4.015, 16.588, 15.399], [3.346, 10.002, 15.491], [1.861, 12.251, 15.223], [0.34, 14.313, 15.451], [-1.233, 16.548, 15.546], [-2.644, 18.938, 15.202], [4.915, 12.039, 15.383], [3.43, 14.325, 15.3], [1.886, 16.62, 15.537], [-3.599, 11.8, 15.299], [-4.929, 14.071, 15.291], [6.165, 14.391, 15.313], [0.639, 9.711, 15.461], [-0.81, 11.982, 15.465], [-2.293, 12.718, 17.596], [-3.785, 15.014, 17.571], [3.619, 8.077, 17.565], [2.019, 10.405, 17.674], [0.606, 12.719, 17.659], [-0.937, 15.003, 17.662], [-2.55, 17.408, 17.634], [4.898, 10.4, 17.638], [3.349, 12.744, 17.577], [1.871, 15.045, 17.631], [0.298, 17.345, 17.636], [-5.058, 12.677, 17.589], [6.172, 12.763, 17.59], [4.703, 15.043, 17.583], [-0.725, 10.465, 17.698], [-2.145, 11.154, 19.781], [-3.667, 13.486, 19.781], [3.704, 6.489, 19.781], [2.182, 8.822, 19.781], [0.66, 11.154, 19.781], [-0.862, 13.486, 19.781], [-2.384, 15.818, 19.781], [4.987, 8.822, 19.781], [3.465, 11.154, 19.781], [1.943, 13.486, 19.781], [0.421, 15.818, 19.781], [-1.101, 18.15, 19.781], [6.27, 11.154, 19.781], [4.748, 13.486, 19.781], [3.226, 15.818, 19.781], [-2.304, 14.264, 21.995], [-3.826, 16.596, 21.995], [3.545, 9.599, 21.995], [2.023, 11.931, 21.995], [0.501, 14.264, 21.995], [-1.022, 16.596, 21.995], [-2.544, 18.928, 21.995], [4.828, 11.931, 21.995], [3.306, 14.264, 21.995], [1.784, 16.596, 21.995], [-3.587, 11.931, 21.995], [-5.109, 14.264, 21.995], [6.111, 14.264, 21.995], [0.74, 9.599, 21.995], [-0.782, 11.931, 21.995]]}, "notes_on_the_results": {"warnings": ["By PET-MAD's energies of known phases, these two would react, by 0.28 eV an atom. This is their contact before any new phase has grown."]}, "run_times": ["search of a film's placings with PET-MAD (132 atoms): 160 s on 16 vCPUs (AMD EPYC).", "r²SCAN+rVV10 relaxation of a slab, 5 runs (60 to 132 atoms): 21 to 970 s each on 16 vCPUs (AMD EPYC, Intel Xeon)."]}